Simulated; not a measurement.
{"formula": "ZnSnSi4O10", "space_group": "P4/ncc", "property": "phonon spectrum", "method": {"name": "harmonic phonons by finite displacements in r²SCAN", "program": "Our DFT code for the forces and phonopy 4.13 for the interpolation, with our own scripts for the force constants and sums", "known_error": "In our tests of r²SCAN, 11 of 136 crystals with a measured structure had an imaginary mode, and in 7 crystals whose lowest mode was at 20i to 73i cm⁻¹, VASP's lay within 9 cm⁻¹ of it."}, "notes": ["The force constants are from frozen waves at 6 distinct wavevectors, on a superlattice that is at least 14 Å across.", "The LO–TO splitting is from Born charges and ε∞ found by perturbation theory in our DFT code with r²SCAN.", "The optical frequencies at Γ are without the shift of the longitudinal modes.", "The zone's boundary is listed only where a wave doubles the cell.", "The dispersion's lines are in the reciprocal axes of the conventional cell, and run from Γ up to the wave that doubles the primitive cell. A point with * is interpolated, which is least sure for the lowest branches, and can make a real mode imaginary. At ζ = 0 the longitudinal modes have their shift for that direction. Only the lowest and the highest modes are listed, and … stands for the rest.", "A negative frequency is an imaginary one.", "The values leave out spin–orbit coupling.", "The remaining notes are on the crystal's structure and ground state.", "The gap in r²SCAN is typically 20 to 30% too narrow, by our tests."], "caution": "Some of these results are doubtful; see the notes after them.", "values": {"has_imaginary_modes": true, "most_imaginary_frequency_cm-1": -63, "most_imaginary_at": "Z", "highest_frequency_cm-1": 1239, "optical_frequencies_at_gamma_cm-1": [-59, -57, 22, 39, 39, 44, 44, 47, 53, 53, 69, 71, 72, 72, 74, 75, 75, 87, 98, 101, 101, 104, 104, 104, 108, 116, 121, 121, 123, 131, 131, 132, 132, 137, 137, 141, 144, 144, 155, 156, 163, 163, 165, 165, 165, 193, 194, 205, 205, 213, 213, 213, 213, 254, 258, 261, 266, 266, 266, 268, 268, 279, 279, 286, 292, 292, 297, 297, 298, 309, 309, 315, 315, 329, 332, 332, 336, 336, 337, 338, 341, 342, 342, 344, 347, 348, 348, 351, 351, 354, 354, 362, 376, 376, 379, 381, 387, 395, 401, 416, 416, 423, 423, 425, 429, 429, 429, 432, 433, 433, 434, 437, 439, 445, 445, 452, 452, 466, 473, 476, 489, 490, 491, 498, 504, 515, 515, 556, 556, 559, 559, 580, 611, 634, 638, 662, 662, 668, 668, 751, 751, 754, 754, 766, 777, 781, 783, 792, 796, 896, 918, 919, 932, 932, 937, 937, 940, 947, 947, 951, 951, 966, 978, 984, 986, 1085, 1085, 1091, 1091, 1091, 1091, 1100, 1100, 1101, 1101, 1162, 1162, 1166, 1166, 1167, 1173, 1174, 1176, 1176, 1177, 1182, 1183, 1183, 1238], "highest_longitudinal_frequency_at_gamma_cm-1": 1239, "frequencies_at_zone_boundary_cm-1": {"Z": [-63, -63, 23, 23, 23, 23, 44, 44, 46, 46, 46, 46, 57, 57, 72, 72, 74, 74, 74, 74, 89, 89, 104, 104, 104, 104, 110, 110, 123, 123, 123, 123, 125, 125, 129, 129, 137, 137, 137, 137, 145, 145, 164, 164, 164, 164, 183, 183, 186, 186, 209, 209, 209, 209, 213, 213, 256, 256, 267, 267, 267, 267, 271, 271, 280, 280, 289, 289, 294, 294, 294, 294, 311, 311, 311, 311, 334, 334, 334, 334, 336, 336, 340, 340, 346, 346, 346, 346, 347, 347, 352, 352, 352, 352, 375, 375, 377, 377, 377, 377, 400, 400, 420, 420, 420, 420, 431, 431, 431, 431, 432, 432, 433, 433, 437, 437, 448, 448, 448, 448, 472, 472, 482, 482, 490, 490, 510, 510, 516, 516, 558, 558, 558, 558, 614, 614, 636, 636, 665, 665, 665, 665, 753, 753, 753, 753, 772, 772, 782, 782, 794, 794, 903, 903, 934, 934, 934, 934, 934, 934, 949, 949, 949, 949, 980, 980, 992, 992, 1085, 1085, 1091, 1091, 1091, 1091, 1100, 1100, 1101, 1101, 1164, 1164, 1164, 1164, 1169, 1169, 1180, 1180, 1180, 1180, 1180, 1180, 1238, 1238], "X": [-53, -53, -48, -48, 56, 56, 57, 57, 68, 68, 76, 76, 78, 78, 80, 80, 81, 81, 91, 91, 101, 101, 108, 108, 118, 118, 118, 118, 123, 123, 124, 124, 128, 128, 136, 136, 136, 136, 149, 149, 156, 156, 162, 162, 163, 163, 165, 165, 178, 178, 192, 192, 223, 223, 223, 223, 235, 235, 237, 237, 260, 260, 262, 262, 276, 276, 279, 279, 286, 286, 295, 295, 307, 307, 309, 309, 317, 317, 328, 328, 335, 335, 335, 335, 354, 354, 356, 356, 365, 365, 368, 368, 370, 370, 378, 378, 390, 390, 394, 394, 400, 400, 410, 410, 426, 426, 428, 428, 429, 429, 433, 433, 437, 437, 439, 439, 459, 459, 464, 464, 470, 470, 471, 471, 486, 486, 486, 486, 526, 526, 536, 536, 594, 594, 594, 594, 644, 644, 661, 661, 723, 723, 724, 724, 755, 755, 758, 758, 782, 782, 783, 783, 911, 911, 922, 922, 939, 939, 947, 947, 951, 951, 956, 956, 968, 968, 969, 969, 1088, 1088, 1088, 1088, 1100, 1100, 1100, 1100, 1134, 1134, 1141, 1141, 1171, 1171, 1172, 1172, 1174, 1174, 1175, 1175, 1209, 1209, 1219, 1219], "R": [-52, -52, -52, -52, 61, 61, 61, 61, 71, 71, 71, 71, 78, 78, 78, 78, 87, 87, 87, 87, 105, 105, 105, 105, 118, 118, 118, 118, 124, 124, 124, 124, 130, 130, 130, 130, 141, 141, 141, 141, 158, 158, 158, 158, 165, 165, 165, 165, 186, 186, 186, 186, 224, 224, 224, 224, 236, 236, 236, 236, 261, 261, 261, 261, 279, 279, 279, 279, 290, 290, 290, 290, 308, 308, 308, 308, 320, 320, 320, 320, 336, 336, 336, 336, 355, 355, 355, 355, 368, 368, 368, 368, 374, 374, 374, 374, 393, 393, 393, 393, 402, 402, 402, 402, 428, 428, 428, 428, 432, 432, 432, 432, 437, 437, 437, 437, 461, 461, 461, 461, 472, 472, 472, 472, 486, 486, 486, 486, 531, 531, 531, 531, 594, 594, 594, 594, 654, 654, 654, 654, 723, 723, 723, 723, 756, 756, 756, 756, 783, 783, 783, 783, 916, 916, 916, 916, 944, 944, 944, 944, 954, 954, 954, 954, 968, 968, 968, 968, 1088, 1088, 1088, 1088, 1100, 1100, 1100, 1100, 1137, 1137, 1137, 1137, 1171, 1171, 1171, 1171, 1174, 1174, 1174, 1174, 1215, 1215, 1215, 1215], "A": [-28, -28, -28, -28, 65, 65, 65, 65, 66, 66, 66, 66, 80, 80, 80, 80, 102, 102, 102, 102, 111, 111, 111, 111, 114, 114, 114, 114, 129, 129, 129, 129, 130, 130, 130, 130, 147, 147, 147, 147, 157, 157, 157, 157, 178, 178, 178, 178, 187, 187, 187, 187, 222, 222, 222, 222, 232, 232, 232, 232, 249, 249, 249, 249, 278, 278, 278, 278, 286, 286, 286, 286, 304, 304, 304, 304, 318, 318, 318, 318, 339, 339, 339, 339, 345, 345, 345, 345, 372, 372, 372, 372, 378, 378, 378, 378, 386, 386, 386, 386, 424, 424, 424, 424, 425, 425, 425, 425, 440, 440, 440, 440, 442, 442, 442, 442, 466, 466, 466, 466, 467, 467, 467, 467, 470, 470, 470, 470, 534, 534, 534, 534, 590, 590, 590, 590, 678, 678, 678, 678, 707, 707, 707, 707, 759, 759, 759, 759, 776, 776, 776, 776, 929, 929, 929, 929, 929, 929, 929, 929, 953, 953, 953, 953, 966, 966, 966, 966, 1091, 1091, 1091, 1091, 1100, 1100, 1100, 1100, 1135, 1135, 1135, 1135, 1178, 1178, 1178, 1178, 1189, 1189, 1189, 1189, 1196, 1196, 1196, 1196], "M": [-24, -24, -23, -23, 63, 63, 64, 64, 66, 66, 71, 71, 72, 72, 80, 80, 91, 91, 108, 108, 110, 110, 110, 110, 115, 115, 118, 118, 121, 121, 126, 126, 138, 138, 144, 144, 145, 145, 146, 146, 153, 153, 158, 158, 164, 164, 186, 186, 187, 187, 189, 189, 223, 223, 228, 228, 228, 228, 230, 230, 246, 246, 252, 252, 270, 270, 284, 284, 288, 288, 289, 289, 297, 297, 308, 308, 310, 310, 326, 326, 338, 338, 339, 339, 343, 343, 348, 348, 368, 368, 371, 371, 374, 374, 379, 379, 379, 379, 395, 395, 420, 420, 425, 425, 428, 428, 429, 429, 436, 436, 439, 439, 441, 441, 448, 448, 460, 460, 464, 464, 467, 467, 467, 467, 471, 471, 472, 472, 530, 530, 538, 538, 586, 586, 596, 596, 668, 668, 686, 686, 704, 704, 710, 710, 755, 755, 763, 763, 776, 776, 776, 776, 924, 924, 926, 926, 932, 932, 940, 940, 943, 943, 959, 959, 965, 965, 967, 967, 1091, 1091, 1091, 1091, 1100, 1100, 1100, 1100, 1133, 1133, 1137, 1137, 1177, 1177, 1181, 1181, 1186, 1186, 1190, 1190, 1191, 1191, 1201, 1201]}, "dispersion_cm-1": {"(ζ, 0, 0)": {"ζ = 0": [-59, -57, 0, 0, 0, 22, 39, 39, 44, 44, 47, 53, 53, 69, 71, 72, 72, 74, 75, 75, 87, "…", 1177, 1182, 1183, 1183, 1224, 1238], "ζ = 1/4*": [-61, -58, -33, -25, 29, 34, 51, 58, 61, 62, 63, 65, 68, 75, 75, "…", 1180, 1192, 1198, 1220, 1232], "ζ = 1/2": [-53, -53, -48, -48, 56, 56, 57, 57, 68, 68, 76, 76, 78, 78, 80, 80, 81, 81, 91, 91, 101, 101, 108, 108, 118, 118, 118, 118, 123, 123, "…", 1172, 1172, 1174, 1174, 1175, 1175, 1209, 1209, 1219, 1219]}, "(ζ, ζ, 0)": {"ζ = 0": [-59, -57, 0, 0, 0, 22, 39, 39, 44, 44, 47, 53, 53, 69, 71, 72, 72, 74, 75, 75, 87, "…", 1177, 1182, 1183, 1183, 1224, 1238], "ζ = 5/24*": [-63, -57, -40, -33, 38, 45, 48, 60, 61, 62, 65, 71, 73, 75, 77, "…", 1186, 1190, 1193, 1216, 1229], "ζ = 1/4*": [-62, -54, -44, -38, 41, 51, 54, 63, 65, 66, 71, 73, 73, 74, 76, "…", 1187, 1192, 1195, 1213, 1225], "ζ = 1/2": [-24, -24, -23, -23, 63, 63, 64, 64, 66, 66, 71, 71, 72, 72, 80, 80, 91, 91, 109, 109, 110, 110, 111, 111, 115, 115, 118, 118, 121, 121, "…", 1181, 1181, 1186, 1186, 1190, 1190, 1191, 1191, 1201, 1201]}, "(0, 0, ζ)": {"ζ = 0": [-59, -57, 0, 0, 0, 22, 39, 39, 44, 44, 47, 53, 53, 69, 71, 72, 72, 74, 75, 75, 87, 98, "…", 1177, 1182, 1183, 1183, 1238, 1239], "ζ = 1/4*": [-62, -60, 13, 13, 32, 32, 32, 33, 46, 46, 47, 50, 50, 67, 70, 73, 73, 75, 75, 75, 87, "…", 1178, 1181, 1182, 1182, 1238, 1239], "ζ = 11/24*": [-63, -63, 22, 22, 25, 25, 42, 45, 46, 46, 47, 47, 53, 60, 72, 73, 74, 74, 74, 74, 88, "…", 1179, 1179, 1180, 1180, 1180, 1180, 1238, 1239], "ζ = 1/2": [-63, -63, 23, 23, 23, 23, 44, 44, 46, 46, 46, 46, 57, 57, 72, 72, 74, 74, 74, 74, 89, 89, 104, 104, 104, 104, 110, 110, 123, 123, 123, 123, 125, 125, 129, 129, 137, 137, 137, 137, 145, 145, "…", 1164, 1164, 1164, 1164, 1169, 1169, 1180, 1180, 1180, 1180, 1180, 1180, 1238, 1238]}}, "density_of_states": {"bin_width_cm-1": 100, "percent_of_modes": [9, 16, 10, 15, 14, 4, 3, 6, 0, 8, 3, 8, 1], "percent_imaginary": 2.0}, "mean_frequency_cm-1": null, "zero_point_energy_meV_per_atom": null, "vibrational_entropy_J_per_K_mol_atoms": null, "isochoric_heat_capacity_J_per_K_mol_atoms": null}, "structure": {"origin_choice": 2, "cell": {"a": 7.459, "c": 14.778}, "sites": [["Zn", "4b", 0.75, 0.25, 0], ["Sn", "4c", 0.25, 0.25, 0.1181], ["Si", "16g", 0.0133, 0.6109, 0.1468], ["O", "8f", 0.5762, 0.4238, 0.25], ["O", "16g", 0.0121, 0.1768, 0.8681], ["O", "16g", 0.0406, 0.6605, 0.425]], "relaxed_in": "r²SCAN", "starting_structure": "a calculated one from the Materials Project"}, "ground_state": {"method": "r²SCAN", "program": "our DFT code", "energy_above_hull_meV_per_atom": 98, "magnetic_order": "none"}, "notes_on_the_results": {"notes": ["There are imaginary modes at 6 of the 6 wavevectors that were calculated. The lowest calculated mode is 63i cm⁻¹ at Z. It has 97% of its kinetic energy on O. O moves furthest. So the crystal would distort at 0 K, unless zero-point motion prevents it. Heat can make such a structure stable, which harmonic phonons can't show.", "The sums over the modes don't count as values, since they need every mode to be real. With every imaginary mode, which is 2.0% of all, taken as a real one of the same size, the sums over the zone give a mean frequency of 480 cm⁻¹, a zero-point energy of 89.2 meV per atom, and at 298 K an entropy of 18.2 and a heat capacity of 16.5 J/(K·mol of atoms). The lowest gap in the spectrum runs from 796 to 896 cm⁻¹."]}, "run_times": {"this_property": ["Our DFT code, r²SCAN single point, 113 runs: from 18 s (64 atoms, 32 k-points) to 3.0 min (128 atoms, 16 k-points) on 16 vCPUs, summing to 2.4 h.", "Our DFT code, r²SCAN DFPT permittivity and Born charges with their ground state (64 atoms, 18 k-points, further k-points of its own for the field's response): 31 s on 16 vCPUs (Intel Xeon).", "phonopy, phonon spectrum and thermal properties from given force constants (64 atoms): 35 s on 4 vCPUs (Intel Xeon).", "phonopy, phonon density of states from given force constants (64 atoms): 5 s on 4 vCPUs (Intel Xeon).", "phonopy, phonon dispersion from given force constants (64 atoms): 4 s on 4 vCPUs (Intel Xeon).", "Together these used 38 vCPU-hours."]}}